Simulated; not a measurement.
{"formula": "LaMg2AuSn", "space_group": "I4mm", "property": "orbital make-up of the electronic states", "method": {"name": "r²SCAN, with Löwdin's projections of the states", "program": "our DFT code", "known_error": "In our tests on 61 crystals, our DFT code and VASP agreed within 0.05 eV on a centre and 1 point on a share nine times in ten, but another choice of orbitals often changes a share by 10 to 60% of itself, and typically moves a centre by 0.1 eV, or by 0.3 for an early metal's d and 0.7 for a metal's p."}, "notes": ["Our DFT code projects the states on free atoms' orbitals, made orthogonal by Löwdin's method, and our own script averages over energy, so counts and shares are approximate.", "A shell's centre is the mean energy of the middle 80% of its filled states, over all its element's atoms, and its marks are the means around their 10% and 90% points. Its count includes its share of the bonds, so a formally empty shell has one too.", "Energies are from the Fermi level, and states are counted down to −12 eV, or −17 for La 5d, Sn 5s and Sn 5p. A shell may have gaps between its marks, so its centre is a mean and needn't be a level. Weight in a distant band can pull a mark far out, and the centre too.", "Densities of states are of both spins, and are converged to about 5%, except beside narrow peaks and in dips. Those at the Fermi level are averaged over about 0.1 eV, so beside a steep edge they take in its tail.", "The rest of the states lies in shells that aren't named, such as most elements' outer s, or in no orbital, as between the atoms. Most metals' empty p shells aren't projected on, so their neighbours' counts and shares take in part of that weight.", "The d shell of La is wide enough to take in part of the neighbours' states, so its weight in the filled states and at the Fermi level can be too high.", "The f shell of La is empty in the free atom, so its count is mixed in from other states, and its weight in the filled states and at the Fermi level depends much on the projection.", "These states are calculated without spin–orbit coupling, which would split Au 5d and Sn 5p."], "values": {"filled_shells": {"La 5d": {"electrons_per_atom": 2.2, "centre_eV": -1.95, "lower_mark_eV": -6.0, "upper_mark_eV": -0.3}, "La 4f": {"electrons_per_atom": 0.2, "centre_eV": -1.36, "lower_mark_eV": -4.5, "upper_mark_eV": -0.2}, "Au 5d": {"electrons_per_atom": 9.7, "centre_eV": -4.91, "lower_mark_eV": -5.3, "upper_mark_eV": -4.4}, "Sn 5s": {"electrons_per_atom": 1.5, "centre_eV": -7.43, "lower_mark_eV": -8.4, "upper_mark_eV": -3.5}, "Sn 5p": {"electrons_per_atom": 3.7, "centre_eV": -2.05, "lower_mark_eV": -4.7, "upper_mark_eV": -0.7}}, "states_at_the_fermi_level_per_eV_per_atom": 0.39, "mean_states_per_eV_per_atom_in_ranges_from_the_fermi_level": {"−1.5 to 0 eV": 0.55, "−0.3 to 0 eV": 0.41, "0 to 0.3 eV": 0.37, "0 to 1.5 eV": 0.52}, "shares_at_the_fermi_level_percent": {"La 5d": 39, "Sn 5p": 15, "La 4f": 4, "Au 5d": 3, "Sn 5s": 1, "the rest": 38}, "states_at_the_fermi_level_per_eV_per_atom_of_its_element": {"La 5d": 0.77, "La 4f": 0.077, "Au 5d": 0.049, "Sn 5s": 0.023, "Sn 5p": 0.29}}, "structure": {"cell": {"a": 4.488, "c": 12.33}, "sites": [["La", "2a", 0, 0, 0], ["Mg", "4b", 0, 0.5, 0.2502], ["Au", "2a", 0, 0, 0.373], ["Sn", "2a", 0, 0, 0.5947]], "relaxed_in": "r²SCAN", "starting_structure": "a calculated one from the Open Quantum Materials Database"}, "ground_state": {"method": "r²SCAN", "program": "our DFT code", "energy_above_hull_meV_per_atom": 0, "magnetic_order": "none"}, "notes_on_the_results": {"notes": ["Within 1.5 eV of the Fermi level the density of states, per eV and atom and averaged over about 0.1 eV, is highest (0.97) at the upper end of that range. Within 1.5 eV of the Fermi level it is lowest (0.31) at +0.50 eV."]}, "run_times": {"this_property": ["Our DFT code, r²SCAN single point with density of states (5 atoms, 9×9×9 k-mesh, 16×16×16 k-mesh for the density of states): 19 s on 16 vCPUs (AMD EPYC)."]}}